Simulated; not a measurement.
{"formula": "Sr2FeCrAsO3", "space_group": "P4/nmm", "property": "orbital make-up of the electronic states", "method": {"name": "r²SCAN, with Löwdin's projections of the states", "program": "our DFT code", "known_error": "In our tests on 61 crystals, our DFT code and VASP agreed within 0.05 eV on a centre and 1 point on a share nine times in ten, but another choice of orbitals often changes a share by 10 to 60% of itself, and typically moves a centre by 0.1 eV, or by 0.3 for an early metal's d and 0.7 for a metal's p."}, "notes": ["Our DFT code projects the states on free atoms' orbitals, made orthogonal by Löwdin's method, and our own script averages over energy, so counts and shares are approximate.", "A shell's centre is the mean energy of the middle 80% of its filled states, over all its element's atoms, and its marks are the means around their 10% and 90% points. Its count includes its share of the bonds, so a formally empty shell has one too.", "What a shell has below the lowest energy that is counted, as in the 2s bands of N, O and F, is left out, so its count can be short.", "Energies are from the valence-band top, and states are counted down to −12 eV, or −17 for As 4s. A shell may have gaps between its marks, so its centre is a mean and needn't be a level. Weight in a distant band can pull a mark far out, and the centre too.", "The shares of the highest filled and the lowest empty state are means over any states that are degenerate with them. Those within 0.3 eV can differ, since a flatter band nearby can outweigh that state.", "The rest of the states lies in shells that aren't named, such as most elements' outer s, or in no orbital, as between the atoms. Most metals' empty p shells aren't projected on, so their neighbours' counts and shares take in part of that weight.", "The empty d shell of Sr is projected on for the shares, and not for the counts.", "The d shell of Sr is wide enough to take in part of the neighbours' states, so its weight in the filled states can be too high.", "The remaining notes are on the crystal's structure and ground state.", "In square sheets of Fe in tetrahedra, r²SCAN gives moments that are too large, and often a gap. Real crystals with such sheets are mostly metals, with smaller moments or, as in FeSe and LiFeAs, no magnetic order.", "r²SCAN can choose the wrong magnetic order, or give one to a crystal that really has none."], "caution": "The crystal's structure or ground state is in some doubt; see the notes after the results.", "structure": {"origin_choice": 2, "cell": {"a": 3.931, "c": 15.805}, "sites": [["Sr", "2c", 0.25, 0.25, 0.1967], ["Sr", "2c", 0.25, 0.25, 0.415], ["Fe", "2a", 0.75, 0.25, 0], ["Cr", "2c", 0.25, 0.25, 0.6885], ["As", "2c", 0.25, 0.25, 0.9088], ["O", "2c", 0.25, 0.25, 0.5695], ["O", "4f", 0.75, 0.25, 0.2967]], "relaxed_in": "r²SCAN", "starting_structure": "a calculated one from the Materials Project"}, "values": {"filled_shells": {"Fe 3d": {"electrons_per_atom": 6.7, "centre_eV": -2.97, "lower_mark_eV": -4.7, "upper_mark_eV": -0.8}, "Cr 3d": {"electrons_per_atom": 4.2, "centre_eV": -2.87, "lower_mark_eV": -5.5, "upper_mark_eV": -0.8}, "As 4s": {"electrons_per_atom": 1.7, "centre_eV": -11.48, "lower_mark_eV": -12.1, "upper_mark_eV": -8.2}, "As 4p": {"electrons_per_atom": 4.3, "centre_eV": -3.37, "lower_mark_eV": -5.3, "upper_mark_eV": -1.2}, "O 2p": {"electrons_per_atom": 5.2, "centre_eV": -4.02, "lower_mark_eV": -5.6, "upper_mark_eV": -2.2}}, "shares_within_0.3_eV_of_the_valence_band_top_percent": {"Fe 3d": 68, "As 4p": 13, "Sr 4d": 6, "As 4s": 2, "Cr 3d": 2, "O 2p": 1, "the rest": 8}, "shares_within_0.3_eV_of_the_conduction_band_bottom_percent": {"Fe 3d": 68, "Sr 4d": 10, "As 4p": 6, "O 2p": 3, "Cr 3d": 3, "the rest": 10}, "shares_of_the_highest_filled_state_percent": {"Fe 3d": 55, "As 4p": 21, "Sr 4d": 6, "Cr 3d": 3, "O 2p": 3, "As 4s": 2, "the rest": 8}, "shares_of_the_lowest_empty_state_percent": {"Fe 3d": 37, "Sr 4d": 22, "As 4p": 9, "O 2p": 6, "Cr 3d": 2, "the rest": 23}}, "ground_state": {"method": "r²SCAN", "program": "our DFT code", "energy_above_hull_meV_per_atom": 0, "magnetic_order": "antiferromagnetic"}, "notes_on_the_results": {"notes": ["The remaining notes are on the crystal's structure and ground state.", "In its magnetic order, a distortion strains the crystal by up to 0.5%, which is averaged out in the structure that is given."]}, "run_times": {"this_property": ["Our DFT code, r²SCAN single point with density of states, with its SCF unconverged, 2 runs (32 atoms, 108 k-points, 400-point k-mesh for the density of states, spin-polarised): 6.4 to 7.3 min each on 16 vCPUs (AMD EPYC).", "Our DFT code, r²SCAN single point with density of states, 2 runs (32 atoms, 108 k-points, 400-point k-mesh for the density of states, spin-polarised): 6.6 to 8.1 min each on 32 vCPUs (AMD EPYC).", "Together these used 11 vCPU-hours.", "Of these, the runs added for the analysis of the shells (methods run: r²SCAN) used 5.5 vCPU-hours.", "Of these, the runs added for the analysis of the band edges (methods run: r²SCAN) used 6.0 vCPU-hours.", "A calculation may also rest on runs that weren't added for it."]}}